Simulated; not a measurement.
{"formula": "CaFeO3", "space_group": "Pnma", "property": "magnetic ground state among collinear orders", "method": {"name": "r²SCAN+U (U = 2.5 eV on Fe)", "program": "dft", "known_error": "On oxides and halides with a U in our tests, it told rightly whether a magnet has a net moment or is an antiferromagnet in 158 of 184, missed measured ordered moments by 0.3 μB on average, and gave an order to 10 of 11 that really have none. Its competing phases and elements may have used one too. Put on one zero, their energies agreed within 0.13 meV per atom in nine of ten, but about one magnetic run in fifty ended in another state."}, "notes": ["The moments are spins alone, and a site's is that within a sphere whose radius is about 0.4 of its atom's shortest bond.", "A label such as O1 counts that element's sites, in the structure's order.", "The polarisation is averaged over about 0.1 eV.", "The measured crystal that matches it was made under high pressure, and may be only metastable at normal pressure."], "caution": "Some of these results are doubtful; see the notes after them.", "values": {"magnetic_order": "ferromagnetic", "kind_of_order_is_decided_in_this_method": true, "net_moment_μB_per_formula_unit": 4.0, "magnetisation_T": 0.87, "site_moments_μB": {"Fe": 3.48, "O1": 0.06, "O2": 0.06}, "spin_polarisation_at_fermi_level_percent": 100, "whole_band_gap_of_the_insulating_spin_eV": 1.68, "list_of_orders": [{"order": "parallel spins", "energy_meV_per_magnetic_atom": 0}, {"order": "spins opposed in 1/6 of the Fe–Fe pairs at 3.77 Å, none at 5.31 Å and none at 5.36 Å", "energy_meV_per_magnetic_atom": 18.4}, {"order": "spins opposed in 1/6 of the Fe–Fe pairs at 3.77 Å, half at 5.31 Å and half at 5.36 Å", "energy_meV_per_magnetic_atom": 18.7}, {"order": "spins opposed in 1/3 of the Fe–Fe pairs at 3.77 Å, all at 5.31 Å and none at 5.36 Å", "energy_meV_per_magnetic_atom": 47}, {"order": "spins opposed in all of the Fe–Fe pairs at 3.77 Å, none at 5.31 Å and none at 5.36 Å", "energy_meV_per_magnetic_atom": 342}]}, "measured": ["Measured: ordered moment 3.5 μB (for Fe, the larger of two Fe moments, in a spiral model, at 15 K, by neutron diffraction, on a powder)."], "structure": {"cell": {"a": 5.363, "b": 7.522, "c": 5.313}, "sites": [["Ca", "4c", 0.0399, 0.25, 0.4922], ["Fe", "4a", 0, 0, 0], ["O", "4c", 0.4864, 0.25, 0.5696], ["O", "8d", 0.2129, 0.5365, 0.7128]], "relaxed_in": "r²SCAN+U (U = 2.5 eV on Fe)", "starting_structure": "a measured one from the Crystallography Open Database"}, "ground_state": {"method": "r²SCAN+U", "program": "dft", "energy_above_hull_meV_per_atom": 0}, "notes_on_the_results": {"notes": ["By their coarse meshes of k-points, the list's energies can be several meV off.", "The pairs that O bridges at over 140° are Fe–O–Fe at 3.77 Å (157°).", "This is the lowest state found from 18 collinear starts. The list's distances and energies, per Fe, are from rougher runs with fewer k-points, on the structure relaxed from parallel spins. With the two compared states relaxed and with the full k-points, the best other state lies 15.4 meV per Fe higher. The best other state turns over less often than the simplest orders do, as with two layers up and two down. Against parallel spins, one of the simplest lies at +75 meV per Fe with the full k-points, and any that had only a rougher run may lie lower. The list leaves out further states, from +52 up.", "The electrons with a U may settle in several states, and this is the lowest that a search found in this cell.", "It is a half-metal, with its gap in the minority spin.", "The crystal comes out as a metal with its U, which suits insulators: a U favours moments, and an order of charges or orbitals that would open a gap can be missed."]}}